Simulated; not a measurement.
{"formula": "Co3Ga3Ge", "space_group": "R-3m", "property": "phonon-limited electrical resistivity", "method": {"name": "An attempt at harmonic phonons and their coupling to each spin's electrons by linear response in PBEsol, without spin–orbit coupling, and then at the Boltzmann equation with the spins held as they came out, whose result our own script scales to the converged plasma energies", "program": "dft"}, "notes": ["Magnons and disorder of the spins are left out. They add to the resistivity and mix the two spins' currents, the more so the nearer the ordering temperature is, which isn't calculated here.", "These numbers are for spins that are held in order, which can itself make directions differ. If the real crystal orders only below 300 K, or not at all, then at 300 K its current isn't polarised, and any disordered moments may scatter more than the phonons do.", "It's in PBEsol since we don't run r²SCAN's linear response on magnets.", "The remaining notes are on the crystal's structure and ground state.", "r²SCAN puts the magnetic metals Cr, Fe and Co too low in energy beside many of their compounds, so one that has been made can seem unstable, most of all where that element is among its competing phases.", "r²SCAN can give a metal moments that are too large, or that the real one lacks, and can choose the wrong order."], "caution": "Some of these results are doubtful; see the notes after them.", "values": {"resistivity_300K_microohm_cm": null}, "structure": {"cell": {"a": 7.966, "c": 4.949}, "sites": [["Co", "9d", 0.5, 0, 0.5], ["Ga", "9e", 0.5, 0, 0], ["Ge", "3a", 0, 0, 0]], "relaxed_in": "r²SCAN", "starting_structure": "a calculated one from the Alexandria database"}, "ground_state": {"method": "r²SCAN", "program": "dft", "energy_above_hull_meV_per_atom": 73, "magnetic_order": "ferromagnetic"}, "notes_on_the_results": {"notes": ["No value is given. PBEsol loses or turns 44% of its moments, so the response would be of another state than the ground state's. Either state may be the real one.", "Its moments change by 30% with the smearing and k-points of the linear response, so they are too fragile for it. The run's numbers follow all the same. They may be far off.", "The DFT code relaxed the crystal again in PBEsol, starting from the ground state's magnetic order, where its volume is 1.1% smaller. The moments within its atoms' spheres are 44% below the ground state's, and its net moment is 1.01 μB per formula unit, against the ground state's 1.67. Linear response gave its harmonic phonons and their coupling to each spin's electrons, on a mesh that stands for a supercell 15 Å wide.", "With the spins held as they came out, the Boltzmann equation gives a perfect crystal 26.8 μΩ cm from phonons at 300 K, as the inverse of its mean conductivity. It is 25.7 in the plane of a and b, and 29.3 along c. The mean free path, weighted by the current, is 5.02 nm.", "Carriers, in PBEsol: those of the majority spin have a plasma energy of 3.71 eV and 0.27 states per eV per atom, with λ = 0.43 and λ_tr = 0.45. Those of the minority have a plasma energy of 2.64 eV and 0.48 states per eV per atom, with λ = 0.74 and λ_tr = 0.67. λ_tr counts each collision by how much it turns the current.", "By Ziman's formula, each spin's conductivity goes as its plasma energy squared over λ_tr. If only phonons scatter, and no collision flips a spin, the current's spin polarisation is then +49% in the mean over directions, and runs from +45% to +60% with the direction.", "By Drude's formula, the resistivity is scaled from the plasma energies on the Fermi surface's mesh to the converged ones. On half as many points along each axis of that mesh, it differs by up to 3%. For any spin that carries much of the current, the full mesh's density of states is within 3% of the converged one. The phonons' own mesh wasn't refined. The phonons were calculated directly at none of the wavevectors that would double the primitive cell, so an instability there could be missed."], "on_the_method": {"known_error": "It leaves out magnons and disorder of the spins, and in our tests it gave 0.24 to 0.79 times the measured resistivities of seven magnets that are ordered at 300 K, and Fe's current a polarisation of 21%, against 77% measured in a film (arXiv:2412.20531). Those runs had passed the checks that this one failed."}}, "run_times": {"this_property": ["PBEsol single point, 2 runs (7 atoms, spin-polarised): 8 s (5×5×5 k-mesh) and 28 s (10×10×10 k-mesh) on 4 vCPUs (Intel Xeon).", "PBEsol relaxation (7 atoms, 8×8×8 k-mesh, spin-polarised, 5 steps): 10 s on 16 vCPUs (Intel Xeon).", "PBEsol DFPT electron–phonon coupling with its ground state and Boltzmann resistivity (7 atoms, 6×6×6 k-mesh, 3×3×3 q-mesh, 18×18×18 fine k- and q-mesh, spin-polarised): 33 min on 60 vCPUs (Intel Xeon).", "Together these used 33 vCPU-hours."]}}